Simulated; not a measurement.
{"formula": "MgTiO3", "space_group": "R3c", "property": "surface energy and band edges", "of": {"face": "(1 0 -1 1)", "terminations": ["O, with Ti at 0.43 Å beneath it as cut", "O, with Mg at 0.31 Å, O at 0.63 Å and Ti at 1.20 Å beneath it as cut"]}, "method": {"name": "r²SCAN on a slab", "program": "dft"}, "notes": ["The cut breaks 12.3 Mg–O (2.05 to 2.14 Å) and 12.3 Ti–O (1.85 to 2.14 Å) bonds per nm², for the two new faces together.", "The slab's two sides differ, so its energy and stress are their means, and any pair of numbers is in the order of the terminations.", "The slab is bare and stoichiometric. A learned potential (PET-OMat) chose its cut.", "The remaining notes are on the crystal's structure and ground state.", "In a wide-gap oxide of Ti, V, Nb, Ta, Mo or W, the gap in r²SCAN is typically 0 to 15% below the measured edge of absorption, by our tests."], "caution": "Some of these results are doubtful; see the notes after them.", "structure": {"cell": {"a": 5.069, "c": 13.743}, "sites": [["Mg", "6a", 0, 0, 0], ["Ti", "6a", 0, 0, 0.2141], ["O", "18b", 0.0425, 0.3465, 0.2734]], "relaxed_in": "r²SCAN", "starting_structure": "a calculated one from the Materials Cloud three-dimensional crystals database, as copied in the data set Massive Atomic Diversity", "slab": {"atoms": 50, "thickness_A": 20.9, "surface_cell": {"a": 5.07, "b": 5.44, "gamma": 117.8}}}, "values": {"mean_surface_energy_J_per_m2": null, "ionisation_energy_eV": null, "electron_affinity_eV": null}, "ground_state": {"method": "r²SCAN", "program": "dft", "energy_above_hull_meV_per_atom": 21, "magnetic_order": "none"}, "notes_on_the_results": {"notes": ["As cut, the slab has an electric field inside, from a polar cut or from charge that passes between its sides, and it wasn't relaxed. Another termination of this face needn't have one. Such a field tilts a slab's levels, and makes its energy depend on its thickness. So its figures are unreliable, and none is given as a value.", "The remaining notes are on the crystal's structure and ground state.", "The crystal lies 21 meV per atom above another structure of this formula, a measured one (COD 9003758) in space group R-3."], "on_the_method": {"known_error": "None applies, since it gives no value."}}, "run_times": {"this_property": ["The learned potential PET-OMat, screening and relaxations of candidate slabs, 5 runs (at most 128 atoms): from 77 s (1 face) to 8.7 min (13 faces) on 16 vCPUs (AMD EPYC), summing to 15 min.", "r²SCAN relaxation in a fixed cell, 4 runs (9 k-points, cell with vacuum): from 97 s (50 atoms, 6 steps) to 4.1 min (70 atoms, 8 steps) on 16 vCPUs (AMD EPYC), summing to 10 min.", "r²SCAN single point, 19 runs: from 23 s (10 atoms, 1,815 k-points) to 42 min (120 atoms, 49 k-points, cell with vacuum) on 16 vCPUs (AMD EPYC), summing to 97 min.", "r²SCAN single point, 8 runs: from 6 s (10 atoms, 96 k-points) to 59 s (50 atoms, 6 k-points, cell with vacuum) on 4 vCPUs (AMD EPYC), summing to 3.4 min.", "r²SCAN single point with band energies, 2 runs (70 atoms, 12 k-points, bands at 29 k-points, cell with vacuum): 3.3 to 4.1 min each on 16 vCPUs (AMD EPYC).", "r²SCAN single point with band energies (10 atoms, 4×4×4 k-mesh, bands at 1 k-point): 4 s on 4 vCPUs (AMD EPYC).", "HSE06 single point with band energies (10 atoms, 4×4×4 k-mesh, bands at 4 k-points): 13 s on 16 vCPUs (AMD EPYC).", "HSE06 single point, 2 runs (50 atoms, 6 k-points, cell with vacuum): 6.5 to 7.0 min each on 16 vCPUs (AMD EPYC).", "Together these used 38 vCPU-hours.", "These runs were for 7 cuts of its faces together."]}}